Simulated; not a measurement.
{"formula": "Ti2FeIr2AuAl2", "space_group": "P-4m2", "property": "plasma frequency and Fermi velocity", "method": {"name": "r²SCAN", "program": "The DFT code and BoltzTraP2 26.3.1", "known_error": "In our tests on 28 metals, its plasma frequencies missed the measured ones by 13% in the median and were mostly too high, most of all in the magnets Fe and FeSn, at 1.7 and 2.6 times the measured."}, "notes": ["BoltzTraP2 interpolated the bands from 100 irreducible k-points. The sums over the Fermi surface are at 300 K, without spin–orbit coupling. The plasma frequency is Drude's, unscreened. All electrons are taken to have one mean free path λ, which isn't calculated. Correlations that make electrons heavier are left out.", "These are the figures of the magnetic order that is given, and can change much with that order.", "The remaining notes are on the crystal's structure and ground state.", "r²SCAN puts the magnetic metals Cr, Fe and Co too low in energy beside many of their compounds, so one that has been made can seem unstable, most of all where that element is among its competing phases.", "r²SCAN can give a metal moments that are too large, or that the real one lacks, and can choose the wrong order."], "values": {"plasma_frequency_eV": 3.62, "rms_fermi_velocity_1e5_m_per_s": 3.91, "resistivity_times_mean_free_path_1e-16_ohm_m2": 15.6, "lowest_plasma_frequency_eV": 3.43, "highest_plasma_frequency_eV": 3.96, "resistivity_times_mean_free_path_along_best_axis_1e-16_ohm_m2": 13.5, "resistivity_times_mean_free_path_along_worst_axis_1e-16_ohm_m2": 17.0}, "structure": {"cell": {"a": 4.272, "c": 6.323}, "sites": [["Ti", "2g", 0, 0.5, 0.2325], ["Fe", "1a", 0, 0, 0], ["Ir", "1b", 0.5, 0.5, 0], ["Ir", "1d", 0, 0, 0.5], ["Au", "1c", 0.5, 0.5, 0.5], ["Al", "2g", 0, 0.5, 0.76]], "relaxed_in": "r²SCAN", "starting_structure": "a calculated one from the Open Quantum Materials Database"}, "ground_state": {"method": "r²SCAN", "program": "dft", "energy_above_hull_meV_per_atom": 75, "magnetic_order": "antiferromagnetic"}, "notes_on_the_results": {"notes": ["The plasma frequency is 3.43 eV in the ab plane and 3.96 along c, with a root mean square of 3.62. On their own k-mesh, these sums have 0.47 states per eV and atom at the Fermi level.", "The resistivity times λ is 17.0 × 10⁻¹⁶ Ω m² in the ab plane and 13.5 along c, with a harmonic mean of 15.6."]}, "run_times": {"this_property": ["r²SCAN single point with band energies, 3 runs (16 atoms, 360 k-points, spin-polarised): from 33 s (bands at 45 k-points) to 1.9 min (bands at 320 k-points) on 16 vCPUs (AMD EPYC), summing to 3.3 min.", "BoltzTraP2, band interpolation and Boltzmann transport, 2 runs (16 atoms, 14 bands): 6 s (45 irreducible k-points) and 6 s (100 irreducible k-points) on 4 vCPUs (AMD EPYC).", "Together these used 54 vCPU-minutes."]}}